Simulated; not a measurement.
{"formula": "CaCu6Sb4", "space_group": "P-6", "property": "electric field gradients and quadrupole couplings", "method": {"name": "r²SCAN", "program": "dft", "known_error": "In our tests on 74 crystals, 83 quadrupole couplings of various elements lay typically 10% from the measured ones, and within 25% four times in five, though small ones can be far off."}, "notes": ["The gradients are for atoms at rest. Vzz is the tensor's principal value of largest size. A coupling is the size of eQVzz/h, for the isotope's tabulated quadrupole moment Q (Stone, IAEA, INDC(NDS)-0833, 2021). A site's number counts its element's sites in the structure's order.", "Spin–orbit coupling is left out, which can move the gradients at and beside Sb. In our tests it moved some heavy elements' by next to nothing, and Bi's in Bi₂Se₃ by over half."], "caution": "Some of these results are doubtful; see the notes after them.", "values": {"sites": {"Ca": {"Vzz_1e21_V_per_m2": -0.3, "asymmetry": 0.0, "isotope": "43Ca", "quadrupole_coupling_size_MHz": 0.296, "highest_NQR_line_MHz": 0.063}, "Cu1": {"Vzz_1e21_V_per_m2": -0.38, "asymmetry": 0.98, "isotope": "63Cu", "quadrupole_coupling_size_MHz": 2.02, "highest_NQR_line_MHz": 1.16}, "Cu2": {"Vzz_1e21_V_per_m2": 1.68, "asymmetry": 0.26, "Vzz_axis": "at right angles to c", "isotope": "63Cu", "quadrupole_coupling_size_MHz": 8.96, "highest_NQR_line_MHz": 4.53}, "Sb1": {"Vzz_1e21_V_per_m2": -7.06, "asymmetry": 0.0, "isotope": "121Sb", "quadrupole_coupling_size_MHz": 92.7, "highest_NQR_line_MHz": 27.8}, "Sb2": {"Vzz_1e21_V_per_m2": 9.75, "asymmetry": 0.5, "isotope": "121Sb", "quadrupole_coupling_size_MHz": 128, "highest_NQR_line_MHz": 36.7}}}, "structure": {"cell": {"a": 7.567, "c": 4.08}, "sites": [["Ca", "1a", 0, 0, 0], ["Cu", "3j", 0.4885, 0.1165, 0], ["Cu", "3k", 0.1087, 0.411, 0.5], ["Sb", "1c", "1/3", "2/3", 0], ["Sb", "3k", 0.3697, 0.2762, 0.5]], "relaxed_in": "r²SCAN", "starting_structure": "a calculated one from the Alexandria database"}, "ground_state": {"method": "r²SCAN", "program": "dft", "energy_above_hull_meV_per_atom": 120, "magnetic_order": "none"}, "notes_on_the_results": {"notes": ["At Cu1, a coarser mesh of k-points changes the gradient by 7%.", "By Löwdin's projections, Cu1's d orbitals hold 9.77 electrons, and dxy + dx²−y² − (dxz + dyz)/2 − dz² is −0.04, with z along the axis of Vzz; Cu2's d orbitals hold 9.76 electrons, and dxy + dx²−y² − (dxz + dyz)/2 − dz² is 0.00, with z along the axis of Vzz. These counts move charge from anions to cations, so they compare only between sites with like neighbours, and to about 0.03 electron. A positive imbalance makes Vzz more positive, but uneven p orbitals, which aren't counted, often outweigh it.", "At Ca, Sb1 and Sb2, a coarser mesh of k-points may change the gradient by up to a quarter, or by 0.04 × 10²¹ V/m² where it is small.", "Where the asymmetry is near 1, Vzz's sign and axis say little."]}, "run_times": {"this_property": ["r²SCAN single point with electric field gradients (11 atoms, 1,200 k-points): 28 s on 16 vCPUs (AMD EPYC).", "r²SCAN single point with electric field gradients (11 atoms, 588 k-points): 1.7 min on 4 vCPUs (Intel Xeon).", "r²SCAN single point (11 atoms, 588 k-points): 85 s on 4 vCPUs (Intel Xeon).", "Together these used 20 vCPU-minutes."]}}